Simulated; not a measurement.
{"formula": "BiCuW2O8", "space_group": "P-1", "property": "Bader charges", "method": {"name": "r²SCAN, with Bader's analysis of the density", "program": "our DFT code", "known_error": "In our tests on over 100 crystals, our DFT code's and VASP's mean charges of an element differed by 0.01 e in the median, and by about 0.3 e at most, in perchlorates, where our DFT code's match a calculation with all the electrons."}, "notes": ["Sites are numbered by element in the order of the structure's list, and are given only where an element's atoms differ by 0.05 e or more.", "A Bader charge is not an oxidation state: in a salt it's usually smaller, and in an alloy it also counts how the atoms share the space.", "Our own script averages the atoms' charges, and gives any maximum of the density on a bond between two like atoms of a non-metal or metalloid to those atoms.", "The values leave out spin–orbit coupling.", "The remaining notes are on the crystal's structure and ground state.", "A measured crystal that otherwise matches it is reported with a distortion to a lower symmetry, which the calculated one lacks.", "r²SCAN binds monovalent Cu in oxides too weakly against divalent Cu and the metal, by about 0.1 eV for each Cu atom in our test against measurement. So it makes Cu₂O unstable against CuO and Cu, though the real one is stable.", "r²SCAN puts Cu's and Ag's filled d levels too high, so such a compound's gap is typically 0.8 to 1.5 eV too narrow, and can close.", "With spin–orbit coupling a gap in r²SCAN is usually too narrow, so it needn't be nearer the real one than the gap without."], "values": {"mean_charges_e": {"Bi": 2.15, "Cu": 0.83, "W": 3.06, "O": -1.14}, "charges_of_unlike_sites_e": {"O1": -1.07, "O2": -1.22, "O3": -1.18, "O4": -1.08}, "mean_basin_volumes_Å3": {"Bi": 17.5, "Cu": 14.2, "W": 9.2, "O": 13.7}}, "structure": {"cell": {"a": 5.01, "b": 6.052, "c": 6.159, "alpha": 109.44, "beta": 92.07, "gamma": 112.5}, "sites": [["Bi", "1a", 0, 0, 0], ["Cu", "1f", 0.5, 0, 0.5], ["W", "2i", 0.2445, 0.477, 0.6669], ["O", "2i", 0.0032, 0.2539, 0.7758], ["O", "2i", 0.032, 0.6897, 0.6625], ["O", "2i", 0.4608, 0.2968, 0.5225], ["O", "2i", 0.5035, 0.2745, 0.0752]], "relaxed_in": "r²SCAN", "starting_structure": "a calculated one from the Alexandria database"}, "ground_state": {"method": "r²SCAN", "program": "our DFT code", "energy_above_hull_meV_per_atom": 28, "magnetic_order": "none"}, "run_times": {"this_property": ["Our DFT code, r²SCAN single point with Bader charges (12 atoms, 240 k-points): 13 s on 16 vCPUs (AMD EPYC)."]}}